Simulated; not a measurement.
{"formula": "Rb3MnF5", "space_group": "I4/mcm", "property": "vacancy", "of": {"defect": "Mn vacancy", "charge": 0}, "method": {"name": "r²SCAN+U (U = 1.7 eV on Mn) supercell, relaxed in a fixed cell", "program": "dft", "known_error": ""}, "notes": ["Only the neutral defect was calculated, though in a crystal with a gap a charged one may cost less.", "The remaining notes are on the crystal's structure and ground state.", "In our tests on five chlorides and bromides, the gap in r²SCAN with a U was up to 1.5 eV too narrow. We have tested no fluoride, whose gap may be several eV too narrow.", "r²SCAN+U can choose the wrong magnetic order, or give one to a crystal that really has none."], "caution": "Some of these results are doubtful; see the notes after them.", "structure": {"cell": {"a": 7.451, "c": 12.648}, "sites": [["Rb", "4a", 0, 0, 0.25], ["Rb", "8h", 0.1715, 0.6715, 0], ["Mn", "4b", 0, 0.5, 0.25], ["F", "4c", 0, 0, 0], ["F", "16l", 0.1462, 0.6462, 0.3473]], "relaxed_in": "r²SCAN+U (U = 1.7 eV on Mn)", "starting_structure": "a calculated one from the Open Quantum Materials Database"}, "values": {"formation_energy_with_its_atom_put_in_its_element_eV": null, "element_as": null, "change_of_net_moment_muB": null}, "ground_state": {"method": "r²SCAN+U", "program": "dft", "energy_above_hull_meV_per_atom": 84, "magnetic_order": "antiferromagnetic"}, "notes_on_the_results": {"notes": ["Those differ slightly, which adds to the error of any difference between the runs, and can by itself fail a check.", "Its energy isn't settled. Of the 41 atoms over 5.3 Å away, it moves 32 by more than the 0.5 Å that is allowed. The largest such move is F's 1.88 Å, so the supercell may be too small for it, or the crystal unstable. With the atom put back, the supercell doesn't return to the crystal's state, but stays 0.22 eV above it. In a supercell of 72 atoms that repeats every 10.5 Å, the calculation gave 2.69 eV for the vacancy, against Mn's fitted energy. Relaxed again without the vacancy, the supercell stays 0.22 eV above the undistorted crystal, so the vacancy is set against the undistorted one, with only 0.05 eV taken off for that. The cell's net moment changed by 3.00 μB. A lone vacancy's energy in this crystal may be very different, so nothing here counts as a value. A learned potential (PET-OMat) gave DFT its first guess. Three further starting structures for DFT had a new bond between two of the vacancy's anions, or one anion moved into the empty site. One of the first kind gave the lowest form, though those anions moved apart again."]}, "run_times": {"this_property": ["The learned potential PET-OMat, relaxations of a supercell with a vacancy (71 atoms, 1 defect position): 61 s on 16 vCPUs (Intel Xeon).", "r²SCAN+U relaxation in a fixed cell, 3 runs (71 atoms, 4 k-points, spin-polarised): from 7.6 min (5 steps) to 43 min (17 steps) on 16 vCPUs (Intel Xeon), summing to 71 min.", "r²SCAN+U relaxation in a fixed cell, 11 runs (4 k-points, spin-polarised): from 52 s (71 atoms, 8 steps) to 14 min (71 atoms, 39 steps) on 16 vCPUs, summing to 50 min.", "r²SCAN+U single point, 2 runs (18 atoms, spin-polarised): 22 s (16 k-points) and 68 s (108 k-points) on 4 vCPUs (Intel Xeon).", "r²SCAN+U single point, 2 runs (3×3×3 k-mesh, spin-polarised): 81 s (72 atoms) and 90 s (71 atoms) on 16 vCPUs (AMD EPYC).", "Together these used 33 vCPU-hours.", "Its runs, timed or not, include those on the perfect crystal, but not any shared ones behind its element's energy."]}}